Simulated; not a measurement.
{"formula": "K2Ni2ZrS4", "space_group": "P-1", "property": "refractive index and optical absorption", "method": {"name": "r²SCAN by independent particles, moved to HSE06's gap, without excitons, local fields, phonons or spin–orbit coupling", "program": "dft", "known_error": "Our tests don't cover a spectrum that fails its checks."}, "notes": ["Optical spectrum by independent particles, in the DFT code with r²SCAN, without excitons, local fields, phonons or spin–orbit coupling. Every transition is moved up by 0.59 eV, which makes the least direct gap 0.71 eV, as in HSE06. That is also its band gap.", "HSE06 can open a false gap in a magnetic chalcogenide, pnictide or intermetallic compound of V, Cr, Fe, Co or Ni that is really a metal, or make a real gap far too wide: in one of our tests three times the measured one.", "The remaining notes are on the crystal's structure and ground state.", "r²SCAN's large moments can open a gap in a chalcogenide or pnictide of Fe, Co or Ni that is really a metal, as FeSe is, though a real gap may also be over twice as wide.", "r²SCAN can choose the wrong magnetic order, or give one to a crystal that really has none."], "caution": "Some of these results are doubtful; see the notes after them.", "structure": {"cell": {"a": 3.722, "b": 7.144, "c": 7.513, "alpha": 108.2, "beta": 90.53, "gamma": 104.95}, "sites": [["K", "2i", 0.1366, 0.2669, 0.5564], ["Ni", "2i", 0.3452, 0.628, 0.0068], ["Zr", "1a", 0, 0, 0], ["S", "2i", 0.18, 0.3934, 0.1759], ["S", "2i", 0.4775, 0.9555, 0.2242]], "relaxed_in": "r²SCAN", "starting_structure": "a calculated one from the Alexandria database"}, "values": {"refractive_index_at_589_nm": null, "onset_of_direct_absorption_at_1_per_μm_eV": null}, "ground_state": {"method": "r²SCAN", "program": "dft", "energy_above_hull_meV_per_atom": 23, "magnetic_order": "antiferromagnetic"}, "notes_on_the_results": {"notes": ["The unshifted direct gap is under 0.15 eV. The dipoles grow as one over that gap, and a shift doesn't shrink them, so the absorption near the edge can be far too high. So none of the figures in these notes is given as a value.", "The transition across r²SCAN's least direct gap is weak: its Kane energy 2|p|²/m is 0.02 eV, as a mean over polarisations. The first one at that point whose mean Kane energy is 1 eV or more lies 2.44 eV higher.", "Averaged over polarisations, absorption reaches 1 per μm (10⁴ cm⁻¹) at 0.94 eV, which is 0.23 eV above the band gap of 0.71 eV, and 10 per μm at 0.99 eV. At 589 nm (2.10 eV) it is 10 per μm.", "Some polarisation reaches 1 per μm at 0.93 eV, and at 1.19 eV all of them do, a spread of 0.26 eV. The first polarisation lies at 5° from b and the last perpendicular to the ab plane, 87° apart.", "Up to 8 eV, the mean ε₂, smoothed by 0.1 eV, has peaks of 8.4 at 1.5 eV, 6.8 at 2.5 eV and 6.7 at 6.7 eV.", "With the ions held, the mean permittivity is 10.36 in the static limit, for a long-wave index of 3.22 and a birefringence of 1.416. At 589 nm the mean refractive index is 3.21 (2.45 at 31° from c, 2.66 at 25° from a and 4.25 at 37° from b), with a birefringence of 1.795. That photon's energy lies above the direct gap, so the index there is the real part of a complex one, and can change fast with the wavelength. The mean index rises by 0.3349 from 656 to 486 nm, for an Abbe number of 6.7, which doesn't count, since the crystal absorbs at or near those wavelengths.", "Sunlight (AM1.5G) offers 60.2 mA/cm² above the band gap of 0.71 eV, of which a film 500 nm thick on a mirror, with no reflection at its front, absorbs 53.1. With only the radiative loss of a perfect absorber with that gap, the film's efficiency would be 21.0%.", "The shift exceeds the gap that it corrects, so the strength of the absorption near the edge is uncertain. In a magnet one shift for all transitions is crude, and those within an ion's own shell, which colour many such crystals, are missing.", "The remaining notes are on the crystal's structure and ground state.", "The crystal's relaxation began in space group C2/m with 9 atoms in the primitive cell, and didn't keep that symmetry.", "Against the structure on which the magnetic orders were first compared, the lowest one's relaxation shifts atoms by up to 0.12 Å."]}, "run_times": {"this_property": ["HSE06 single point with band energies, 3 runs (18 atoms, 3×3×3 k-mesh, spin-polarised): from 2.0 min to 4.3 min (both of those: bands at 8 k-points) on 16 vCPUs (Intel Xeon), summing to 9.6 min.", "PBEsol+U single point, 2 runs (18 atoms, 8 k-points, spin-polarised): 13 to 14 s each on 4 vCPUs (Intel Xeon).", "PBEsol+U search for the lowest filling of the orbitals (18 atoms, 8 k-points, spin-polarised, light settings): 74 s on 4 vCPUs (Intel Xeon).", "r²SCAN single point with independent-particle optics (18 atoms, 320 k-points, 190 bands, k·p interpolation between the k-points, spin-polarised): 8.5 min on 16 vCPUs (Intel Xeon).", "r²SCAN single point with independent-particle optics (18 atoms, 320 k-points, 1 k-point for the optics, 53 empty bands, spin-polarised): 3.6 min on 16 vCPUs (Intel Xeon).", "Together these used 5.9 vCPU-hours."]}}